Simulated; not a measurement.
{"formula": "NiV5(PO4)6", "space_group": "P1", "property": "relaxed structure and formation energy", "method": {"name": "r²SCAN+U (U = 2.4 eV on Ni and 1 eV on V)", "program": "dft", "known_error": "On oxides and halides with a U in our tests, it missed measured formation enthalpies by 0.03 eV per atom and volumes by 1% on average. Its competing phases and elements may have used any of our builds. Put on one zero, their energies agreed within 0.13 meV per atom in nine of ten, but about one magnetic run in fifty ended in another state."}, "notes": ["A learned potential took the relaxation's first steps, and DFT finished it. No distortion of lower symmetry was looked for, except any that an order of spins or orbitals brings, so the crystal may be unstable against one.", "The hull is built from a list of measured and predicted phases of these elements, in the same method. Most of those were relaxed by a learned potential and then loosely by DFT, which in a few left the potential's cell as it was.", "The energies of the metals with a U, and of O₂, F₂ and Cl₂, each have a shift that is fitted to measured formation enthalpies.", "A label such as V1 counts that element's sites, in the structure's order.", "The formation energy is relative to Ni's fitted energy, V's fitted energy, black P (measured enthalpies usually start from red P or else from white P, which lies higher) and O₂'s fitted energy.", "In our tests on oxides, the gap in r²SCAN with a U missed measured ones by 0.5 eV on average, and was about as often too wide as too narrow.", "r²SCAN+U can choose the wrong magnetic order, or give one to a crystal that really has none.", "With a U, an order of the d orbitals can distort a crystal far more than it really does."], "caution": "Some of these results are doubtful; see the notes after them.", "values": {"formation_energy_eV_per_atom": -2.425, "energy_above_hull_meV_per_atom": 62, "band_gap_eV": 0.23, "gap_is_direct": true, "least_direct_gap_eV": 0.23, "density_g_per_cm3": 3.44, "volume_Å3_per_atom": 11.83, "magnetic_order": "ferrimagnetic", "kind_of_order_is_decided_in_this_method": false, "net_moment_μB_per_formula_unit": 1.0, "dimensions_of_bonding": 3, "is_polar": true, "nearest_neighbours_Å": {"P–O": 1.48, "V–O": 1.83, "Ni–O": 1.97}, "neighbours": {"Ni": "6 O at 1.97 to 2.15 Å [NiO₆ octahedron, angles 76 to 101°]", "V1": "6 O at 2.02 to 2.12 Å [VO₆ octahedron, angles 75 to 103°]", "V2": "6 O at 1.93 to 2.08 Å [VO₆ octahedron, angles 77 to 99°]", "V3": "6 O at 1.83 to 1.99 Å [VO₆ octahedron, angles 80 to 99°]", "V4": "6 O at 2.13 to 2.19 Å", "V5": "6 O at 1.86 to 2.02 Å [VO₆ octahedron, angles 78 to 99°]", "P1, P2, P3, P4, P5 and P6": "4 O at 1.48 to 1.57 Å", "O1, O4, O8, O9, O12, O13, O16, O17 and O21": "1 P at 1.50 to 1.54 Å and 1 V at 1.83 to 1.97 Å (P–O–V 152 to 154°)", "O2, O6, O10, O11, O14, O15, O18, O19 and O23": "1 P at 1.55 to 1.57 Å and 2 V at 1.97 to 2.19 Å", "O3, O7 and O22": "1 P at 1.53 to 1.54 Å, 1 V at 2.02 to 2.07 Å and 1 Ni at 2.10 to 2.15 Å", "O5, O20 and O24": "1 P at 1.48 Å and 1 Ni at 1.97 Å (P–O–Ni 147 to 148°)"}, "shortest_distances_of_other_pairs_Å": {"Ni–V": 2.87, "V–V": 2.88}, "lowest_mixture_of_other_formulas": [{"formula": "VPO4", "space_group": "Cmcm", "share_of_atoms": 0.667, "formation_energy_eV_per_atom": -2.574, "structure_is_from": "the Materials Project"}, {"formula": "Ni(VO)2(PO4)2", "space_group": "P2_1/c", "share_of_atoms": 0.139, "formation_energy_eV_per_atom": -2.372, "structure_is_from": "the Materials Project"}, {"formula": "Ni2P2O7", "space_group": "P2_1/c", "share_of_atoms": 0.102, "formation_energy_eV_per_atom": -2.1, "structure_is_from": "the Materials Project"}, {"formula": "VP2O7", "space_group": "P-1", "share_of_atoms": 0.093, "formation_energy_eV_per_atom": -2.462, "structure_is_from": "Alexandria"}], "energy_above_that_mixture_meV_per_atom": 62}, "structure": {"cell": {"a": 8.322, "b": 8.341, "c": 8.409, "alpha": 61.24, "beta": 61.39, "gamma": 61.6}, "sites": [["Ni", "1a", 0, 0, 0], ["V", "1a", 0.1412, 0.1411, 0.1425], ["V", "1a", 0.2851, 0.2812, 0.2845], ["V", "1a", 0.4967, 0.4975, 0.4997], ["V", "1a", 0.6409, 0.6386, 0.6423], ["V", "1a", 0.7863, 0.7848, 0.7869], ["P", "1a", 0.0961, 0.3922, 0.6886], ["P", "1a", 0.1871, 0.8924, 0.601], ["P", "1a", 0.3926, 0.6872, 0.1004], ["P", "1a", 0.5974, 0.184, 0.8934], ["P", "1a", 0.6877, 0.0977, 0.3948], ["P", "1a", 0.8924, 0.5975, 0.187], ["O", "1a", 0.0274, 0.8204, 0.6443], ["O", "1a", 0.0495, 0.3933, 0.1975], ["O", "1a", 0.092, 0.2392, 0.8872], ["O", "1a", 0.1338, 0.3267, 0.533], ["O", "1a", 0.1607, 0.9547, 0.7523], ["O", "1a", 0.1956, 0.0508, 0.3992], ["O", "1a", 0.2395, 0.888, 0.0942], ["O", "1a", 0.2547, 0.4731, 0.635], ["O", "1a", 0.3232, 0.5311, 0.1375], ["O", "1a", 0.3891, 0.7324, 0.5713], ["O", "1a", 0.3931, 0.1919, 0.05], ["O", "1a", 0.471, 0.6335, 0.2577], ["O", "1a", 0.5335, 0.1357, 0.3236], ["O", "1a", 0.5518, 0.7052, 0.9004], ["O", "1a", 0.5692, 0.3864, 0.7339], ["O", "1a", 0.6329, 0.255, 0.4739], ["O", "1a", 0.6427, 0.0252, 0.8219], ["O", "1a", 0.7068, 0.8959, 0.5524], ["O", "1a", 0.7322, 0.5682, 0.3886], ["O", "1a", 0.748, 0.1572, 0.9588], ["O", "1a", 0.8224, 0.6413, 0.0281], ["O", "1a", 0.888, 0.0955, 0.2404], ["O", "1a", 0.8941, 0.5526, 0.7078], ["O", "1a", 0.9574, 0.7489, 0.1606]], "relaxed_in": "r²SCAN+U (U = 2.4 eV on Ni and 1 eV on V)", "before_relaxation": {"source": "a calculated one from the Materials Project", "space_group": "R3", "cell": {"a": 8.618, "c": 20.674}, "sites": [["Ni", "3a", 0, 0, 0], ["V", "3a", 0, 0, 0.1418], ["V", "3a", 0, 0, 0.286], ["V", "3a", 0, 0, 0.5001], ["V", "3a", 0, 0, 0.6428], ["V", "3a", 0, 0, 0.787], ["P", "9b", 0.0002, 0.2944, 0.3939], ["P", "9b", 0.0008, 0.706, 0.8943], ["O", "9b", 0.0055, 0.7975, 0.9563], ["O", "9b", 0.0072, 0.8318, 0.5665], ["O", "9b", 0.0176, 0.1853, 0.073], ["O", "9b", 0.0176, 0.1983, 0.4536], ["O", "9b", 0.1401, 0.4686, 0.9995], ["O", "9b", 0.143, 0.6736, 0.5], ["O", "9b", 0.1668, 0.4874, 0.3852], ["O", "9b", 0.1675, 0.6787, 0.8825]]}}, "notes_on_the_results": {"notes": ["The crystal's structure is within 0.1 Å of space group R3.", "The crystal's relaxation began in space group R3 with 36 atoms in the primitive cell, and didn't keep that symmetry.", "Through its 6 O, Ni shares a face with 1 V, and corners with 6 P. Through its 6 O, V1 shares faces with 1 Ni and 1 V, and corners with 6 P. Through their 6 O, V2, V3 and V5 each share a face with 1 V, and corners with 6 P. Through its 6 O, V4 shares faces with 2 V, and corners with 6 P. Through its 4 O, each P shares corners with 1 Ni and 5 V.", "No other structure of this formula was found to lie lower.", "The magnetic order is undecided, since the lowest states are too close to rank with confidence.", "Occupations of the d shells' natural orbitals, out of 1 for each spin, with U = 2.4 eV on Ni and 1 eV on V: Ni, majority 1.00 × 3, 0.99 × 2 and minority 1.00 × 2, 0.99, 0.12, 0.11; V1, majority 0.99, 0.98, 0.23, 0.20, 0.13 and minority 0.19, 0.18, 0.09, 0.07, 0.06; V2, majority 0.98, 0.97, 0.24, 0.21, 0.14 and minority 0.20, 0.19, 0.10, 0.07 × 2; V3, majority 0.98, 0.31, 0.30, 0.23, 0.22 and minority 0.28, 0.27, 0.19 × 2, 0.12. Other sites are left out.", "The electrons with a U may settle in several states, and this is the lowest that a search found in this cell. The orbitals with a U have less symmetry than the starting structure, and the atoms were free to follow.", "The band gap is direct, at a point near k = (0.59, −0.01, 0.32). Both edges of the gap belong to the majority spin. The valence bands are as high at the zone-boundary point k = (0.5, 0, 0.5), to within 0.01 eV. Here k is in the reciprocal axes of the conventional cell."]}, "run_times": {"relaxation_and_ground_state": ["The learned potential PET-OMat, first guess at the structure, which DFT may not use (36 atoms): 16 s on 4 vCPUs (AMD EPYC).", "r²SCAN+U single point (36 atoms, 3×3×3 k-mesh, spin-polarised): 40 s on 16 vCPUs (AMD EPYC).", "r²SCAN+U search for the lowest filling of the orbitals, 3 runs (36 atoms, spin-polarised, light settings): from 74 s (8 k-points) to 34 min (9 k-points) on 4 vCPUs (AMD EPYC), summing to 59 min.", "r²SCAN+U single point, 66 runs: from 29 s (36 atoms, 48 k-points, light settings) to 11 min (72 atoms, 96 k-points, spin-polarised) on 16 vCPUs (AMD EPYC), summing to 1.7 h.", "r²SCAN+U relaxation, 12 runs (spin-polarised): from 3.4 min (36 atoms, 5×5×5 k-mesh, 2 steps) to 10 min (36 atoms, 48 k-points, 20 steps) on 16 vCPUs (AMD EPYC), summing to 71 min.", "r²SCAN+U single point with band energies, 2 runs (36 atoms, 192 k-points, spin-polarised): 3.0 min (bands at 52 k-points) and 4.8 min (bands at 230 k-points) on 16 vCPUs (AMD EPYC).", "Together these used 53 vCPU-hours."]}}